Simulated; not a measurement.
{"formula": "Na3BiSiO4(CO3)", "space_group": "P2_1/m", "property": "electric field gradients and quadrupole couplings", "method": {"name": "r²SCAN", "program": "dft", "known_error": "In our tests on 74 crystals, 83 quadrupole couplings of various elements lay typically 10% from the measured ones, and within 25% four times in five, though small ones can be far off."}, "notes": ["The gradients are for atoms at rest. Vzz is the tensor's principal value of largest size. A coupling is the size of eQVzz/h, for the isotope's tabulated quadrupole moment Q (Stone, IAEA, INDC(NDS)-0833, 2021, and for Bi arXiv:2503.19488). A site's number counts its element's sites in the structure's order. The gradients are calculated with harder PAW data than usual, which can change the gradients at elements other than Bi by about a tenth.", "Spin–orbit coupling is left out, which can move the gradients at and beside Bi. In our tests it moved some heavy elements' by next to nothing, and Bi's in Bi₂Se₃ by over half.", "The remaining notes are on the crystal's structure and ground state.", "With spin–orbit coupling a gap in r²SCAN is usually too narrow, so it needn't be nearer the real one than the gap without."], "caution": "Some of these results are doubtful; see the notes after them.", "structure": {"cell": {"a": 5.114, "b": 7.078, "c": 9.404, "beta": 91.65}, "sites": [["Na", "2e", 0.2231, 0.25, 0.4133], ["Na", "4f", 0.2452, 0.507, 0.7481], ["Bi", "2e", 0.764, 0.25, 0.8703], ["Si", "2e", 0.2899, 0.25, 0.1001], ["C", "2e", 0.7308, 0.25, 0.5537], ["O", "2e", 0.1825, 0.25, 0.9314], ["O", "2e", 0.5115, 0.25, 0.618], ["O", "2e", 0.6099, 0.25, 0.0956], ["O", "2e", 0.7334, 0.25, 0.4174], ["O", "2e", 0.9505, 0.25, 0.6261], ["O", "4f", 0.1924, 0.0665, 0.1882]], "relaxed_in": "r²SCAN", "starting_structure": "a calculated one from the Materials Project"}, "values": {"sites": {"Na1": {"Vzz_1e21_V_per_m2": 1.78, "asymmetry": 0.66, "isotope": "23Na", "quadrupole_coupling_size_MHz": 4.49, "highest_NQR_line_MHz": 2.4}, "Na2": {"Vzz_1e21_V_per_m2": 0.55, "asymmetry": 0.36, "isotope": "23Na", "quadrupole_coupling_size_MHz": 1.38, "highest_NQR_line_MHz": 0.704}, "Bi": {"Vzz_1e21_V_per_m2": 11.9, "asymmetry": 0.56, "Vzz_axis": "towards a neighbouring O", "isotope": "209Bi", "quadrupole_coupling_size_MHz": 122, "highest_NQR_line_MHz": 19.8}, "Si": {"Vzz_1e21_V_per_m2": 1.23, "asymmetry": 0.13}, "C": {"Vzz_1e21_V_per_m2": 4.11, "asymmetry": 0.1}, "O1": {"Vzz_1e21_V_per_m2": 5.92, "asymmetry": 0.96, "isotope": "17O", "quadrupole_coupling_size_MHz": 3.66, "highest_NQR_line_MHz": 0.976}, "O2": {"Vzz_1e21_V_per_m2": 11.4, "asymmetry": 0.89, "isotope": "17O", "quadrupole_coupling_size_MHz": 7.04, "highest_NQR_line_MHz": 1.9}, "O3": {"Vzz_1e21_V_per_m2": 4.41, "asymmetry": 0.35, "isotope": "17O", "quadrupole_coupling_size_MHz": 2.73, "highest_NQR_line_MHz": 0.801}, "O4": {"Vzz_1e21_V_per_m2": 11.5, "asymmetry": 0.99, "isotope": "17O", "quadrupole_coupling_size_MHz": 7.09, "highest_NQR_line_MHz": 1.88}, "O5": {"Vzz_1e21_V_per_m2": 11.4, "asymmetry": 0.67, "isotope": "17O", "quadrupole_coupling_size_MHz": 7.06, "highest_NQR_line_MHz": 1.97}, "O6": {"Vzz_1e21_V_per_m2": 4.42, "asymmetry": 0.57, "isotope": "17O", "quadrupole_coupling_size_MHz": 2.74, "highest_NQR_line_MHz": 0.778}}}, "ground_state": {"method": "r²SCAN", "program": "dft", "energy_above_hull_meV_per_atom": 13, "magnetic_order": "none"}, "notes_on_the_results": {"notes": ["By Löwdin's projections, Bi's p orbital along the axis of Vzz holds 0.50 electrons, and the two across it 0.53 each on average. These counts move charge from anions to cations, so they compare only between sites with like neighbours, and to about 0.03 electron. In our tests an imbalance of under 0.2 electron followed the gradient poorly.", "Where the asymmetry is near 1, Vzz's sign and axis say little.", "The remaining notes are on the crystal's structure and ground state.", "Without spin–orbit coupling, a wide gap in r²SCAN of an oxide of Bi is typically within about 10% of the measured edge of absorption."]}, "run_times": {"this_property": ["r²SCAN single point with electric field gradients (26 atoms, 120 k-points, 800 eV cutoff): 25 s on 16 vCPUs (Intel Xeon).", "r²SCAN single point (26 atoms, 120 k-points): 22 s on 16 vCPUs (Intel Xeon).", "Together these used 13 vCPU-minutes."]}}